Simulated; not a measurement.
{"what": "The passage of one Rh atom through monolayer 1T-SnS₂ with one S vacancy in the upper face.", "series": ["Metals through monolayer 1T-SnS₂ with one S vacancy in the upper face (the metal changes)", "Rh through openings in monolayer 1T-SnS₂ (the opening changes)", "Rh through sheets with one chalcogen vacancy in the upper face (the sheet changes)"], "method": "Plane-wave PAW DFT in our DFT code, with a smooth cutoff about 450 eV, Gaussian smearing of 0.01 eV, a dipole correction and a search for lower electronic states at each minimum and top. Structures, and every value that names no other method, are from r²SCAN+rVV10 on Γ alone, at its own lattice constant. The values of HSE06+rVV10, rev-vdW-DF2, RPBE are single points at those structures, and not their own minima or saddles. HSE06's rVV10 has our DFT code's own fitted damping. RPBE has no dispersion. Each value under energies includes the change that r²SCAN+rVV10 gave on a Γ-centred 3×3 k-mesh. The periodic cell is neutral, with one guest, and the sheet free-standing, with no substrate, metal film or field. Energies are static, with no zero-point or thermal terms, and with collinear spin and no spin–orbit coupling.", "search": "The learned potential PET-MAD-S 1.6 proposed the structures: it dropped the atom on up to ten spots of each face (or of one, where they're alike) and put it at 16 random places in the sheet, all within 2.7 Å of the defect's middle, and relaxed 15 ways through, of which 1 had its minima relaxed in DFT. The minima and tops given here were then relaxed in r²SCAN+rVV10, with every atom free and the cell fixed, the tops by a climbing elastic band. The atom was also dropped into the widest channel in r²SCAN+rVV10 itself. The path is the lowest over all those hops, which may be joined through copies by symmetry. Hops that looked far lower than the highest weren't climbed. No path was tried on which the atom stays behind in place of one of the sheet's, so a lower route may exist. Bands were split at their relaxed dips, which then count as stops.", "lab_check": "The barriers are unchecked, as we found no measured one for a metal's passage through a known opening. Against related measurements, mostly on supported sheets or bulk crystals, r²SCAN+rVV10 missed two of our marks. Taking a top under the free atom's energy plus 0.3 eV as passable, it gave 4 of 5 reported outcomes (3 of them inferred with DFT's help), but not the only one that was blocked, Au at bilayer silica. For K on graphene it gave a binding 46% (0.46 eV) stronger, and a height just over 7% lower, than those on graphite, against marks of 25% and 7%. It met our marks on 6 bond lengths in graphene's holes (1.2% off on average; 4 are EXAFS fits of N-doped carbon powders) and on adatoms' sites and magnetism (5 of 6 right, but not Co's site).", "known_errors": "The search can miss a lower path or minimum. A second one, with other random starts and twice the effort, moved 5 of 58 random cases' barriers by over 0.1 eV: one down by 0.4 eV (53%), and four up by 8 to 14%. Another learned potential led DFT to a barrier over 0.1 eV lower in 2 of 27 (by 4 to 5%), and to such a deeper minimum in 1 of 28 (by 7% of its binding). Cells about twice as large moved 10 barriers by 0.05 eV on average (1.5% of their mean, but 45% of the smallest), and their binding energies by up to 7%, though the cases that depend most on the k-mesh weren't among them. In 4 cases VASP, on the same structures, differed by up to 0.02 eV in the barrier (at most 8%) and up to 0.13 eV in the binding energy (29% of that one).", "definitions": "A minimum counts if the guest has pulled none of the sheet's atoms from its place and lies within 3.5 Å of the defect's axis, or else only where no other was found. A landing is the lowest such one that an atom dropped from that side relaxed into, which can lie within the sheet, or at which the proposed paths stopped at over 2.0 Å from the middle on that side, if the way from there has the same top. A barrier is the path's top over that landing, so it leaves out the energy to get away again afterwards. The binding energy is the free atom's and the empty sheet's, less that of the deepest minimum that counts, which needn't lie on the path. A height is over the sheet's middle plane, as that lies about the atom. The solid metal is fcc Rh. An atom is out of its place if it has lost over half of its bonds or, except at a landing, if the guest has taken its site. Such exchanges weren't searched for, and can lie much deeper.", "empty_sheet": {"cell": "Sn16S31", "unstrained_lattice_constant_A": 3.655, "faces_are_alike": false, "widest_straight_channel_radius_to_the_nuclei_A": 1.97, "cell_moment_muB": {"r²SCAN+rVV10": 0.0, "HSE06+rVV10": 0.0, "rev-vdW-DF2": 0.0, "RPBE": 0.0}, "highest_filled_and_lowest_empty_level_from_the_upper_vacuum_eV": {"r²SCAN+rVV10": [-6.21, -5.1], "HSE06+rVV10": [-6.47, -4.92]}, "about": "This is the lowest form that was found from starts near the plain cut. One whose atoms have hopped to other sites could be lower.", "largest_move_as_the_opening_relaxed_A": 0.54}, "free_atom_moment_muB": {"r²SCAN+rVV10": 3.0, "HSE06+rVV10": 3.0, "rev-vdW-DF2": 3.0, "RPBE": 3.0}, "outcome": "A trap lies on the path, out of which the atom has to climb about 1.5 eV in r²SCAN+rVV10, more than the barrier from above. On the way from below the atom meets a trap, out of which it has to climb about 2.3 eV in r²SCAN+rVV10, more than the barrier from that side.", "energies": {"barrier_from_above_eV": {"r²SCAN+rVV10": 1.19, "HSE06+rVV10": 1.0, "rev-vdW-DF2": 1.43, "RPBE": 1.55}, "barrier_from_below_eV": {"r²SCAN+rVV10": 1.44, "HSE06+rVV10": 1.13, "rev-vdW-DF2": 1.76, "RPBE": 1.74}, "binding_energy_eV": {"r²SCAN+rVV10": 6.08, "HSE06+rVV10": 5.74, "rev-vdW-DF2": 6.29, "RPBE": 5.16}, "top_over_the_free_atom_eV": {"r²SCAN+rVV10": -3.81, "HSE06+rVV10": -3.51, "rev-vdW-DF2": -3.93, "RPBE": -2.87}, "top_over_the_deepest_minimum_eV": {"r²SCAN+rVV10": 2.26, "HSE06+rVV10": 2.22, "rev-vdW-DF2": 2.36, "RPBE": 2.29}, "deepest_minimum_over_the_solid_metal_eV": {"r²SCAN+rVV10": -0.29}, "top_over_the_solid_metal_eV": {"r²SCAN+rVV10": 1.97}, "deepest_minimum_over_an_adatom_on_the_perfect_sheet_eV": {"r²SCAN+rVV10": -1.44, "HSE06+rVV10": -1.54, "rev-vdW-DF2": -1.16, "RPBE": -1.11}, "top_over_an_adatom_on_the_perfect_sheet_eV": {"r²SCAN+rVV10": 0.82, "HSE06+rVV10": 0.68, "rev-vdW-DF2": 1.2, "RPBE": 1.18}}, "landing_from_above": {"nearest_neighbours_A": {"S": [2.35, 2.39], "Sn": [2.47, 2.82]}, "guest_hirshfeld_moment_muB": 0.38, "guest_bader_charge_e": -0.08, "sheet_bonds_opened": ["S–Sn from 2.54 to 3.15 Å", "S–Sn from 2.57 to 3.23 Å"], "largest_move_of_a_sheet_atom_A": 0.93, "cell_moment_muB": {"r²SCAN+rVV10": 1.0, "HSE06+rVV10": 1.0, "rev-vdW-DF2": 1.0, "RPBE": 1.0}, "highest_filled_and_lowest_empty_level_from_the_upper_vacuum_eV": {"r²SCAN+rVV10": [-6.35, -5.71], "HSE06+rVV10": [-6.61, -5.5]}}, "landing_from_below": {"nearest_neighbours_A": {"S": [2.25, 2.25, 2.29], "Sn": [2.55]}, "guest_hirshfeld_moment_muB": 0.49, "guest_bader_charge_e": 0.19, "sheet_bonds_opened": ["S–Sn from 2.64 to 3.59 Å"], "largest_move_of_a_sheet_atom_A": 0.51, "cell_moment_muB": {"r²SCAN+rVV10": 1.0, "HSE06+rVV10": 1.0, "rev-vdW-DF2": 1.0, "RPBE": 1.0}, "highest_filled_and_lowest_empty_level_from_the_upper_vacuum_eV": {"r²SCAN+rVV10": [-5.8, -5.3], "HSE06+rVV10": [-6.06, -5.07]}}, "deepest_minimum": {"height_A": -0.81, "nearest_neighbours_A": {"S": [2.37, 2.37, 2.52], "Sn": [2.48, 2.53, 2.54]}, "guest_hirshfeld_moment_muB": 0.28, "guest_bader_charge_e": -0.08, "sheet_bonds_opened": ["S–Sn from 2.44 to 2.95 Å", "S–Sn from 2.55 to 3.15 Å", "S–Sn from 2.44 to 3.15 Å"], "largest_move_of_a_sheet_atom_A": 0.7, "cell_moment_muB": {"r²SCAN+rVV10": 1.0, "HSE06+rVV10": 1.0, "rev-vdW-DF2": 1.0, "RPBE": 1.0}, "highest_filled_and_lowest_empty_level_from_the_upper_vacuum_eV": {"r²SCAN+rVV10": [-6.04, -5.52], "HSE06+rVV10": [-6.3, -5.29]}}, "top_of_the_path": {"height_A": 0.61, "nearest_neighbours_A": {"Sn": [2.48, 2.5, 2.51]}, "guest_hirshfeld_moment_muB": 0.66, "guest_bader_charge_e": -0.24, "sheet_bonds_opened": ["S–Sn from 2.55 to 3.38 Å", "S–Sn from 2.44 to 3.07 Å"], "sheet_bonds_made": ["S–Sn from 2.90 to 2.49 Å"], "largest_move_of_a_sheet_atom_A": 1.21, "cell_moment_muB": {"r²SCAN+rVV10": 1.0, "HSE06+rVV10": 1.0, "rev-vdW-DF2": 1.0, "RPBE": 1.0}, "highest_filled_and_lowest_empty_level_from_the_upper_vacuum_eV": {"r²SCAN+rVV10": [-5.88, -5.04], "HSE06+rVV10": [-6.18, -4.82]}, "energy_of_bending_the_sheet_alone_eV": 0.87}, "path": {"about": "From above to below, in r²SCAN+rVV10, without the finer mesh. Energies count from the landing from above, and the images' include the smearing's entropy.", "steps": [{"minimum_eV": 0.0, "nearest_neighbours_A": {"S": [2.35, 2.39], "Sn": [2.47, 2.82]}}, {"hop": "climbed", "top_eV": 0.3, "images_height_A": [1.65, 1.69, 1.83, 1.8], "images_eV": [0.0, 0.02, 0.3, -0.09], "images_cell_moment_muB": [1.0, 1.0, 1.0, 1.0]}, {"minimum_eV": -0.09, "height_A": 1.8, "nearest_neighbours_A": {"S": [2.32, 2.35, 2.37], "Sn": [2.48]}}, {"hop": "climbed", "top_eV": 0.04, "images_height_A": [1.8, 1.8, 1.8, 1.8, 1.8], "images_eV": [-0.09, -0.08, -0.04, 0.04, 0.03], "images_cell_moment_muB": [1.0, 1.0, 1.0, 1.0, 1.0]}, {"minimum_eV": 0.03, "height_A": 1.8, "nearest_neighbours_A": {"S": [2.33, 2.34, 2.36], "Sn": [2.48]}}, {"hop": "climbed", "top_eV": 0.51, "images_height_A": [1.8, 1.83, 1.6, 1.57, 1.55, 1.32, 1.15], "images_eV": [0.03, 0.17, 0.18, 0.41, 0.41, 0.51, 0.37], "images_cell_moment_muB": [1.0, 1.0, 1.0, 1.0, 1.0, 1.0, 1.0]}, {"minimum_eV": 0.37, "height_A": 1.15, "nearest_neighbours_A": {"Sn": [2.51, 2.52, 2.72]}}, {"hop": "climbed", "top_eV": "at one of its ends", "images_height_A": [1.15, 1.16, 1.17, 1.16, 1.16, 1.15], "images_eV": [0.37, 0.35, 0.32, 0.27, 0.19, 0.15], "images_cell_moment_muB": [1.0, 1.0, 1.0, 1.0, 1.0, 1.0]}, {"minimum_eV": 0.15, "height_A": 1.15, "nearest_neighbours_A": {"S": [2.49, 2.51], "Sn": [2.5, 2.69, 2.75]}}, {"hop": "climbed", "top_eV": 0.51, "images_height_A": [1.15, 1.17, 1.21, 1.32, 1.18, 1.16], "images_eV": [0.15, 0.32, 0.38, 0.51, 0.34, 0.15], "images_cell_moment_muB": [1.0, 1.0, 1.0, 1.0, 1.0, 1.0]}, {"minimum_eV": 0.15, "height_A": 1.16, "nearest_neighbours_A": {"S": [2.49, 2.5], "Sn": [2.5, 2.7, 2.75]}}, {"hop": "climbed", "top_eV": 1.18, "images_height_A": [1.16, 1.24, 0.61, -0.15, -0.69, -0.81], "images_eV": [0.15, 0.49, 1.18, 0.17, -0.87, -1.11], "images_cell_moment_muB": [1.0, 1.0, 1.0, 1.0, 1.0, 1.0]}, {"minimum_eV": -1.11, "height_A": -0.81, "nearest_neighbours_A": {"S": [2.37, 2.37, 2.52], "Sn": [2.48, 2.53, 2.54]}}, {"hop": "climbed", "top_eV": 0.36, "images_height_A": [-0.81, -0.81, -0.87, -0.89, -2.02, -2.01], "images_eV": [-1.11, -1.07, -0.38, 0.36, -0.11, -0.32], "images_cell_moment_muB": [1.0, 1.0, 1.0, 1.0, 1.0, 1.0]}, {"minimum_eV": -0.32, "nearest_neighbours_A": {"S": [2.25, 2.25, 2.29], "Sn": [2.55]}}], "crosses_this_far_from_the_axis_A": 0.1}, "structures": {"about": "Cartesian positions in Å, from r²SCAN+rVV10, of the guest and of 24 of the sheet's atoms about its way.", "cell": [[14.62, 0.0, 0.0], [-7.31, 12.662, 0.0], [0.0, 0.0, 17.0]], "empty": ["Sn -1.66 0.96 0.51", "S -1.89 -1.12 -1.50", "Sn -3.61 4.19 0.14", "S -1.78 3.39 1.67", "S -3.45 1.99 -1.14", "Sn -0.08 -2.30 -0.35", "S 1.70 -3.05 1.30", "S 0.00 -4.39 -1.63", "Sn 1.95 1.22 -0.35", "S 3.49 0.05 1.30", "S 1.73 -1.00 -1.58", "Sn -0.02 4.22 0.03", "S 1.86 3.09 1.40", "S 0.03 2.20 -1.50", "S -1.86 5.27 -1.41", "Sn 3.62 -2.09 -0.10", "S 3.81 2.20 -1.63", "S 1.82 5.29 -1.45", "Sn -5.43 1.03 0.14", "S -3.83 -0.15 1.67", "S -5.50 -1.03 -1.41", "Sn -3.67 -2.10 0.03", "S -1.75 -3.16 1.40", "S -3.67 -4.22 -1.45"], "landing_from_above": ["Rh -0.02 -1.28 1.13", "Sn -1.78 0.97 -0.06", "S -2.06 -0.99 -1.93", "Sn -3.65 4.22 0.10", "S -1.84 3.07 1.54", "S -3.64 2.12 -1.41", "Sn 0.03 -2.01 -1.23", "S 1.69 -2.87 1.31", "S -0.02 -4.40 -1.72", "Sn 1.67 0.84 0.35", "S 3.80 -0.10 1.55", "S 2.11 -1.02 -1.92", "Sn 0.00 4.16 0.16", "S 1.79 3.12 1.66", "S 0.03 2.10 -1.38", "S -1.81 5.25 -1.34", "Sn 3.68 -2.07 -0.09", "S 3.51 2.03 -1.21", "S 1.82 5.22 -1.31", "Sn -5.49 1.07 -0.01", "S -3.62 -0.04 1.41", "S -5.51 -1.06 -1.48", "Sn -3.66 -2.12 -0.09", "S -1.72 -2.94 1.33", "S -3.68 -4.28 -1.45"], "landing_from_below": ["Rh -1.72 0.99 -1.69", "Sn -1.38 0.80 0.82", "S -1.98 -1.24 -1.65", "Sn -3.63 4.17 -0.02", "S -1.79 3.20 1.56", "S -3.70 2.14 -1.56", "Sn -0.08 -2.20 -0.18", "S 1.74 -3.11 1.40", "S -0.02 -4.30 -1.53", "Sn 1.87 1.17 -0.18", "S 3.56 0.05 1.40", "S 1.76 -1.01 -1.53", "Sn 0.01 4.26 0.04", "S 1.85 3.18 1.47", "S 0.08 2.34 -1.64", "S -1.81 5.29 -1.45", "Sn 3.61 -2.08 -0.03", "S 3.71 2.16 -1.53", "S 1.84 5.32 -1.44", "Sn -5.42 1.06 -0.02", "S -3.67 -0.05 1.56", "S -5.49 -1.08 -1.44", "Sn -3.68 -2.14 0.04", "S -1.83 -3.20 1.47", "S -3.68 -4.26 -1.44"], "deepest_minimum": ["Rh 0.11 0.06 -0.80", "Sn -1.99 1.13 0.14", "S -1.91 -1.09 -1.76", "Sn -3.67 4.25 0.03", "S -1.82 3.22 1.52", "S -3.66 2.11 -1.41", "Sn -0.01 -2.28 0.16", "S 1.88 -3.19 1.53", "S 0.00 -4.22 -1.40", "Sn 2.02 1.16 0.34", "S 3.76 -0.06 1.58", "S 1.88 -1.25 -1.67", "Sn 0.00 4.19 -0.07", "S 1.83 3.28 1.58", "S -0.15 2.24 -1.68", "S -1.86 5.28 -1.48", "Sn 3.63 -2.10 -0.07", "S 3.62 2.09 -1.34", "S 1.87 5.26 -1.48", "Sn -5.51 1.05 0.01", "S -3.70 -0.06 1.49", "S -5.50 -1.01 -1.52", "Sn -3.60 -2.08 -0.18", "S -1.90 -3.17 1.49", "S -3.63 -4.26 -1.52"], "top_of_the_path": ["Rh -0.29 0.13 0.57", "Sn -2.22 1.29 -0.51", "S -1.87 -0.99 -1.61", "Sn -3.72 4.32 -0.04", "S -1.95 3.09 1.36", "S -3.98 2.29 -1.75", "Sn 0.23 -2.16 -0.32", "S 1.85 -3.18 1.39", "S -0.01 -4.28 -1.58", "Sn 1.99 1.06 0.83", "S 3.92 -0.19 1.75", "S 2.09 -1.22 -1.66", "Sn -0.01 4.14 0.05", "S 1.82 3.38 1.78", "S 0.02 2.00 -1.32", "S -1.81 5.22 -1.48", "Sn 3.71 -2.16 -0.08", "S 3.44 1.99 -1.05", "S 1.85 5.20 -1.37", "Sn -5.60 1.05 -0.07", "S -3.63 0.08 1.27", "S -5.51 -1.05 -1.53", "Sn -3.61 -2.09 -0.10", "S -1.75 -3.06 1.32", "S -3.67 -4.25 -1.50"]}, "run_times": ["relaxation with r²SCAN+rVV10 in our DFT code (3 atoms): 7 s on 8 vCPUs (AMD EPYC).", "starting structures, relaxed by the learned potential PET-MAD-S 1.6 (47 atoms): 28 s on 4 vCPUs (AMD EPYC).", "r²SCAN+rVV10 relaxations in our DFT code, with searches for lower electronic states, 28 runs (47 to 48 atoms): 24 to 205 s each on 16 vCPUs (AMD EPYC, Intel Xeon).", "a search for resting places and paths, by the learned potential PET-MAD-S 1.6 (48 atoms): 888 s on 8 vCPUs (AMD EPYC).", "r²SCAN+rVV10 climbing elastic band in our DFT code, with a search for lower electronic states at its top, 9 runs (48 atoms): 186 to 1,134 s each on 16 vCPUs (AMD EPYC, Intel Xeon).", "single points in our DFT code, with searches for lower electronic states, by r²SCAN+rVV10, rev-vdW-DF2, RPBE, 6 runs (1 to 48 atoms): 60 to 533 s each on 16 vCPUs (AMD EPYC, Intel Xeon 6975P-C, Intel Xeon Platinum 8375C).", "HSE06+rVV10 single point in our DFT code, started from r²SCAN+rVV10's, with searches for lower electronic states, 4 runs (1 to 48 atoms): 14 to 30 s each on one H200.", "HSE06+rVV10 single point in our DFT code, started from r²SCAN+rVV10's, with searches for lower electronic states, 2 runs (48 atoms): 19 to 26 s each on one H100.", "single points in our DFT code, with searches for lower electronic states, by r²SCAN+rVV10 (47 atoms): 34 s on 16 vCPUs (AMD EPYC 9755).", "r²SCAN+rVV10 relaxation of the solid metal in our DFT code (1 atoms): 10 s on 8 vCPUs (AMD EPYC)."]}